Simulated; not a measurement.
{"formula": "C13H9BrN2", "space_group": "P-1", "property": "relaxed structure and formation energy", "method": {"name": "r²SCAN+rVV10", "program": "dft", "known_error": "On molecular and organic crystals with hydrogen in our tests, none with a Hubbard U, it put 14 formation energies 0.1 eV per atom below their measured enthalpies, and made volumes 5% too small, on average. Its competing phases and elements may have used any of our builds. Put on one zero, their energies agreed within 0.13 meV per atom in nine of ten, but about one magnetic run in fifty ended in another state."}, "notes": ["The hull is built from a list of measured and predicted phases of these elements, in the same method. Most of those were relaxed by a learned potential and then loosely by DFT, which in a few left the potential's cell as it was.", "The formation energy leaves out zero-point energy, which matters with so much hydrogen.", "The cohesive energy is relative to free atoms, and not to free molecules.", "An organic compound can lie far above the hull and still keep, since its bonds change only over high barriers.", "The groups are judged by their atoms' distances, and leave out bonds to metals.", "A label such as C1 counts that element's sites, in the structure's order.", "The formation energy is relative to graphite, H₂ molecules, N₂ molecules and solid Br₂.", "Our list of phases has no other structure of this formula, so none was compared."], "caution": "Some of these results are doubtful; see the notes after them.", "structure": {"cell": {"a": 6.634, "b": 7.057, "c": 12.958, "alpha": 83.01, "beta": 79.05, "gamma": 65.37}, "sites": [["C", "2i", 0.0269, 0.0564, 0.2623], ["C", "2i", 0.0039, 0.7592, 0.911], ["C", "2i", 0.0165, 0.9326, 0.6211], ["C", "2i", 0.0423, 0.7608, 0.7996], ["C", "2i", 0.1386, 0.8577, 0.216], ["C", "2i", 0.1555, 0.5647, 0.7531], ["C", "2i", 0.213, 0.6785, 0.2765], ["C", "2i", 0.3278, 0.4681, 0.2419], ["C", "2i", 0.3795, 0.4233, 0.1347], ["C", "2i", 0.3939, 0.2957, 0.3146], ["C", "2i", 0.4463, 0.9453, 0.8239], ["C", "2i", 0.491, 0.2208, 0.1022], ["C", "2i", 0.504, 0.0925, 0.2827], ["H", "2i", 0.1421, -0.0061, 0.4099], ["H", "2i", 0.1019, 0.7731, 0.5957], ["H", "2i", 0.1188, 1.0188, 0.5863], ["H", "2i", 0.1577, 0.8553, 0.1311], ["H", "2i", 0.1854, 0.6905, 0.361], ["H", "2i", 0.3262, 0.5513, 0.0768], ["H", "2i", 0.3561, 0.1043, 0.8482], ["H", "2i", 0.447, 0.0376, 0.6603], ["H", "2i", 0.4726, 0.8087, 0.9809], ["N", "2i", 0.0292, 0.2417, -0.002], ["N", "2i", 0.2483, 0.4083, 0.7114], ["Br", "2i", 0.3371, 0.3325, 0.4625]], "relaxed_in": "r²SCAN+rVV10", "before_relaxation": {"source": "a measured one from the Crystallography Open Database", "space_group": "P-1", "cell": {"a": 7.035, "b": 7.077, "c": 13.323, "alpha": 82.19, "beta": 76.63, "gamma": 66.04}, "sites": [["C", "2i", 0.0095, 0.0636, 0.2638], ["C", "2i", 0.0087, 0.7658, 0.9092], ["C", "2i", 0.0389, 0.9203, 0.6211], ["C", "2i", 0.0519, 0.7627, 0.7984], ["C", "2i", 0.1225, 0.8609, 0.2211], ["C", "2i", 0.1667, 0.5624, 0.7555], ["C", "2i", 0.1963, 0.6879, 0.2783], ["C", "2i", 0.3111, 0.4774, 0.2427], ["C", "2i", 0.3598, 0.4345, 0.138], ["C", "2i", 0.3794, 0.3064, 0.3127], ["C", "2i", 0.4644, 0.9289, 0.8242], ["C", "2i", 0.4702, 0.2353, 0.1045], ["C", "2i", 0.4893, 0.1063, 0.2792], ["H", "2i", 0.0913, 0.026, 0.4042], ["H", "2i", 0.116, 0.7778, 0.6044], ["H", "2i", 0.1228, 0.9987, 0.5895], ["H", "2i", 0.1443, 0.8515, 0.1501], ["H", "2i", 0.1723, 0.7024, 0.349], ["H", "2i", 0.3165, 0.5433, 0.0897], ["H", "2i", 0.3891, 0.0629, 0.8466], ["H", "2i", 0.4684, 0.0041, 0.6732], ["H", "2i", 0.4994, 0.7887, 0.9655], ["N", "2i", 0.0263, 0.2329, 0.0026], ["N", "2i", 0.2571, 0.4061, 0.7188], ["Br", "2i", 0.3266, 0.341, 0.4574]]}}, "values": {"formation_energy_eV_per_atom": 0.106, "energy_above_hull_meV_per_atom": 334, "cohesive_energy_eV_per_atom": 5.19, "band_gap_eV": 1.73, "gap_is_direct": true, "least_direct_gap_eV": 1.73, "density_g_per_cm3": 1.68, "volume_Å3_per_atom": 10.82, "magnetic_order": "none", "covalent_groups_of_non_metals_per_formula_unit": {"C13H9BrN2": 1}, "dimensions_of_bonding": 0, "is_polar": false, "nearest_neighbours_Å": {"C–H": 1.08, "C–N": 1.16, "C–C": 1.36, "C–Br": 1.91}, "neighbours": {"C1 and C8": "3 C at 1.38 to 1.49 Å", "C2 and C6": "1 N at 1.16 Å and 1 C at 1.42 Å (N–C–C 177 to 179°)", "C3": "3 H at 1.09 Å and 1 C at 1.49 Å", "C4": "3 C (1 at 1.38 and 2 at 1.42 Å)", "C5, C7, C9, C11, C12 and C13": "1 H at 1.08 Å and 2 C at 1.36 to 1.44 Å (C–C–C 120 to 128°)", "C10": "2 C at 1.38 and 1.41 Å (122° apart) and 1 Br at 1.91 Å", "H1, H2, H3, H4, H5, H6, H7, H8 and H9": "1 C at 1.08 to 1.09 Å", "N1 and N2": "1 C at 1.16 Å", "Br": "1 C at 1.91 Å"}, "lowest_mixture_of_other_formulas": [{"formula": "C", "share_of_atoms": 0.5}, {"formula": "NH4Br", "space_group": "P-43m", "share_of_atoms": 0.24, "formation_energy_eV_per_atom": -0.6, "structure_is_from": "the Materials Project"}, {"formula": "NH3", "space_group": "P2_13", "share_of_atoms": 0.16, "formation_energy_eV_per_atom": -0.365, "structure_is_from": "the Materials Project"}, {"formula": "CH4", "space_group": "I-43m", "share_of_atoms": 0.1, "formation_energy_eV_per_atom": -0.258, "structure_is_from": "the Materials Project"}], "energy_above_that_mixture_meV_per_atom": 334}, "measured": ["Measured at 291 K: a = 7.035 Å, b = 7.077 Å, c = 13.323 Å, α = 82.19°, β = 76.63° and γ = 66.04° (Kang, Acta Crystallographica E, 2010; COD 2228621). The relaxed volume is 8.2% smaller. In the measured cell, the relaxed fractional coordinates put every atom but H within 0.15 Å of its measured place, and every H within 0.36 Å. A measured place of H is often rough, above all where it was found with X-rays, which hardly see H and put it too near the atom that it is bonded to."], "notes_on_the_results": {"notes": ["DFT reaches this structure both by itself and after a learned potential has taken the relaxation's first steps. No distortion of lower symmetry was looked for, except any that an order of spins or orbitals brings, so the crystal may be unstable against one.", "Its volume ends 8% smaller than in the measured structure from which it began. The calculation leaves out thermal and zero-point expansion.", "The strongest bonds, judged by their lengths, form separate C₁₃H₉N₂Br groups, and the shortest contact between those is H–H at 2.28 Å. Between atoms other than H it is C–C at 3.19 Å.", "No moments survive from a start with parallel spins.", "The band gap is direct, at Γ.", "In our tests on crystals of molecules, so narrow a gap in r²SCAN+rVV10 was typically 25 to 40% narrower than HSE06's, which may itself be too narrow."]}, "run_times": {"relaxation_and_ground_state": ["The learned potential PET-MAD, first guess at the structure, which DFT may not use (50 atoms): 36 s on 4 vCPUs (AMD EPYC).", "r²SCAN+rVV10 single point, 2 runs (50 atoms, 18 k-points, spin-polarised): 11 to 15 s each on 16 vCPUs (AMD EPYC).", "r²SCAN+rVV10 relaxation, 5 runs (50 atoms): from 9 s (12 k-points, 3 steps) to 29 s (18 k-points, 14 steps) on 16 vCPUs (AMD EPYC), summing to 1.7 min.", "r²SCAN+rVV10 single point with band energies, 2 runs (50 atoms, 24 k-points): 11 s (bands at 17 k-points) and 19 s (bands at 86 k-points) on 16 vCPUs (AMD EPYC).", "Together these used 45 vCPU-minutes."]}}